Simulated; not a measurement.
{"formula": "CuPt3O8", "space_group": "R-3m", "property": "Bader charges", "method": {"name": "r²SCAN+U+rVV10 (U = 3 eV on Cu), with Bader's analysis of the density", "program": "our DFT code", "known_error": "In our tests on over 100 crystals, our DFT code's and VASP's mean charges of an element differed by 0.01 e in the median, and by about 0.3 e at most, in perchlorates, where our DFT code's match a calculation with all the electrons."}, "notes": ["A Bader charge is not an oxidation state: in a salt it's usually smaller, and in an alloy it also counts how the atoms share the space.", "Our own script averages the atoms' charges, and gives any maximum of the density on a bond between two like atoms of a non-metal or metalloid to those atoms.", "Electrons between the atoms, as in an electride, count as an atom's unless the density has a maximum there.", "The values leave out spin–orbit coupling.", "The remaining notes are on the crystal's structure and ground state.", "The ground state's two gaps alone don't show whether spin–orbit coupling has inverted the bands.", "r²SCAN+U+rVV10 can choose the wrong magnetic order, or give one to a crystal that really has none."], "caution": "The crystal's structure or ground state is in some doubt; see the notes after the results.", "values": {"mean_charges_e": {"Cu": 1.34, "Pt": 1.7, "O": -0.81}, "mean_basin_volumes_Å3": {"Cu": 8.6, "Pt": 12.5, "O": 11.5}}, "structure": {"cell": {"a": 6.149, "c": 12.678}, "sites": [["Cu", "3a", 0, 0, 0], ["Pt", "9e", 0.5, 0, 0], ["O", "6c", 0, 0, 0.2569], ["O", "18h", 0.1637, 0.8363, 0.593]], "relaxed_in": "r²SCAN+U+rVV10 (U = 3 eV on Cu)", "starting_structure": "a calculated one from the Alexandria database"}, "ground_state": {"method": "r²SCAN+U+rVV10", "program": "our DFT code", "energy_above_hull_meV_per_atom": 122, "magnetic_order": "antiferromagnetic"}, "notes_on_the_results": {"notes": ["The remaining notes are on the crystal's structure and ground state.", "The crystal comes out as a metal with its U, which suits insulators: a U favours moments, and an order of charges or orbitals that would open a gap can be missed."]}, "run_times": {"this_property": ["Our DFT code, r²SCAN+U+rVV10 single point with Bader charges (24 atoms, 200 k-points, spin-polarised): 35 s on 16 vCPUs (AMD EPYC)."]}}